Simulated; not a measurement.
{"formula": "PdSb3Se6", "space_group": "P2_1/m", "property": "band gap", "method": {"name": "HSE06, without phonons or spin–orbit coupling, but for the values that name the coupling", "program": "dft", "known_error": "In our tests HSE06 closed several narrow gaps, of up to 0.3 eV, and an optical one of 0.75 eV. A zero can also be false where the real crystal has a lower symmetry."}, "notes": ["The calculation keeps the crystal's symmetry, so it could miss a gap that needs orbitals or charges to order, or atoms to pair."], "caution": "The crystal's structure or ground state is in some doubt; see the notes after the results.", "structure": {"cell": {"a": 9.79, "b": 3.852, "c": 15.046, "beta": 109.73}, "sites": [["Pd", "2e", 0.0619, 0.25, 0.1105], ["Sb", "2e", 0.1008, 0.25, 0.6435], ["Sb", "2e", 0.3258, 0.25, 0.4147], ["Sb", "2e", 0.6433, 0.25, 0.9398], ["Se", "2e", 0.1107, 0.25, 0.95], ["Se", "2e", 0.4722, 0.25, 0.5975], ["Se", "2e", 0.5436, 0.25, 0.1355], ["Se", "2e", 0.7682, 0.25, 0.8089], ["Se", "2e", 0.8409, 0.25, 0.5185], ["Se", "2e", 0.9407, 0.25, 0.2469]], "relaxed_in": "r²SCAN+rVV10", "starting_structure": "a calculated one from the Alexandria database"}, "values": {"band_gap_eV": 0.0, "band_gap_with_spin_orbit_eV": 0.0}, "ground_state": {"method": "r²SCAN+rVV10", "program": "dft", "energy_above_hull_meV_per_atom": 61, "band_gap_eV": 0.0, "band_gap_with_spin_orbit_eV": 0.0, "magnetic_order": "none"}, "notes_on_the_results": {"notes": ["When HSE06 is made self-consistent with spin–orbit coupling, any gap is still under 0.05 eV.", "The remaining notes are on the crystal's structure and ground state.", "The crystal's relaxation moved far from the starting structure."]}, "run_times": {"this_property": ["HSE06 single point with band energies (20 atoms, 30 k-points, bands at 10 k-points): 39 s on 32 vCPUs (AMD EPYC).", "HSE06 single point (20 atoms, 30 k-points): 49 s on 32 vCPUs (AMD EPYC).", "HSE06+SOC single point with band energies (20 atoms, 30 k-points, bands at 2 k-points): 15 min on 8 vCPUs (AMD EPYC).", "Together these used 2.7 vCPU-hours."]}}